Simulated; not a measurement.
{"formula": "W2Mo3", "space_group": "I4/mmm", "property": "relaxed structure and formation energy", "method": {"name": "r²SCAN", "program": "dft", "known_error": "On alloys and other crystals with few anions or none in our tests, it missed measured formation enthalpies by 0.05 eV per atom and volumes by 1.5% on average. Its competing phases and elements may have used one too. Put on one zero, their energies agreed within 0.13 meV per atom in nine of ten, but about one magnetic run in fifty ended in another state."}, "notes": ["A learned potential took the relaxation's first steps, and DFT finished it. No distortion of lower symmetry was looked for, except any that an order of spins or orbitals brings, so the crystal may be unstable against one.", "The values with spin–orbit coupling rest on a further run, with no atom moved. All the others leave it out.", "The hull is built from a list of measured and predicted phases of these elements, in the same method. Most of those were relaxed by a learned potential and then loosely by DFT, which in a few left the potential's cell as it was.", "In our tests the cohesive energies of 22 transition metals missed by 0.4 eV per atom on average, and a compound carries its elements' errors in proportion.", "The states at the Fermi level are averaged over about 0.1 eV.", "A label such as Mo1 counts that element's sites, in the structure's order.", "The formation energy is relative to bcc W and bcc Mo.", "Our list of phases has no other structure of this formula, so none was compared."], "structure": {"cell": {"a": 3.158, "c": 15.782}, "sites": [["W", "4e", 0, 0, 0.3998], ["Mo", "2a", 0, 0, 0], ["Mo", "4e", 0, 0, 0.2]], "relaxed_in": "r²SCAN", "before_relaxation": {"source": "a calculated one from the Alexandria database", "space_group": "I4/mmm", "cell": {"a": 3.177, "c": 15.824}, "sites": [["W", "4e", 0, 0, 0.3999], ["Mo", "2a", 0, 0, 0], ["Mo", "4e", 0, 0, 0.2002]]}}, "values": {"formation_energy_eV_per_atom": -0.002, "energy_above_hull_meV_per_atom": 4, "cohesive_energy_eV_per_atom": 6.57, "band_gap_eV": 0.0, "states_at_fermi_level_per_eV_per_atom": 0.5, "unenhanced_sommerfeld_coefficient_mJ_per_K2_per_mol_of_atoms": 1.17, "density_g_per_cm3": 13.83, "volume_Å3_per_atom": 15.74, "magnetic_order": "none", "formation_energy_with_spin_orbit_eV_per_atom": 0.005, "band_gap_with_spin_orbit_eV": 0.0, "states_at_fermi_level_with_spin_orbit_per_eV_per_atom": 0.47, "dimensions_of_bonding": 3, "is_polar": false, "nearest_neighbours_Å": {"W–Mo": 2.73}, "neighbours": {"W": "9 Mo (4 at 2.73, 4 at 2.74 and 1 at 3.15 Å) and 5 W at 3.16 Å", "Mo1": "8 W at 2.74 Å and 6 Mo at 3.16 Å", "Mo2": "5 W (4 at 2.73 and 1 at 3.15 Å) and 9 Mo (4 at 2.73 and 5 at 3.16 Å)"}, "lowest_mixture_of_other_formulas": [{"formula": "WMo", "space_group": "Pm-3m", "share_of_atoms": 0.8, "formation_energy_eV_per_atom": -0.008, "structure_is_from": "OQMD"}, {"formula": "Mo", "share_of_atoms": 0.2}], "energy_above_that_mixture_meV_per_atom": 4}, "notes_on_the_results": {"notes": ["The relaxed crystal is itself among the listed phases, one from Alexandria.", "No lower state came from starting with parallel spins."]}, "run_times": {"relaxation_and_ground_state": ["The learned potential PET-MAD, first guess at the structure, which DFT may not use (5 atoms): 16 s on 4 vCPUs (AMD EPYC).", "r²SCAN single point, 5 runs (5 atoms): from 4 s (512 k-points, spin-polarised, light settings) to 14 s (100 k-points, spin-polarised) on 4 vCPUs, summing to 44 s.", "r²SCAN relaxation, 2 runs (5 atoms): 9 s (1,152 k-points, 5 steps) and 11 s (576 k-points, 6 steps) on 4 vCPUs.", "r²SCAN single point with band energies (5 atoms, 675 k-points, bands at 255 k-points): 13 s on 4 vCPUs (Intel Xeon 6975P-C).", "r²SCAN single point with density of states (5 atoms, 243 k-points, 1,944-point k-mesh for the density of states): 13 s on 4 vCPUs (Intel Xeon Platinum 8259CL).", "r²SCAN+SOC single point with density of states (5 atoms, 243 k-points, 1,944-point k-mesh for the density of states): 30 s on 4 vCPUs (Intel Xeon Platinum 8488C).", "Together these used 9.1 vCPU-minutes."]}}